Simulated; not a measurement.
{"formula": "Ca2NBr", "space_group": "R-3m", "property": "band gap under pressure", "method": {"name": "r²SCAN, from cells of slightly less and more volume with the shape and atoms relaxed, at 0 K", "program": "dft", "known_error": "In our tests of r²SCAN on nine mostly stiff crystals without moments, the gap's dE/d ln V was on average 1.0 eV from the measured one and its dE/dP 7 meV per GPa, though a soft crystal's error per GPa can be many times that."}, "notes": ["The remaining notes are on the crystal's structure and ground state.", "The gap in r²SCAN is typically 20 to 30% too narrow, by our tests."], "values": {"gap_slope_with_pressure_meV_per_GPa": -27.7, "gap_slope_with_log_volume_eV": 1.68, "least_direct_gap_slope_with_log_volume_eV": 1.68, "hydrostatic_bulk_modulus_GPa": 60.8}, "structure": {"cell": {"a": 3.701, "c": 20.581}, "sites": [["Ca", "6c", 0, 0, 0.2744], ["N", "3a", 0, 0, 0], ["Br", "3b", 0, 0, 0.5]], "relaxed_in": "r²SCAN", "starting_structure": "a calculated one from the Materials Project"}, "ground_state": {"method": "r²SCAN", "program": "dft", "energy_above_hull_meV_per_atom": 0, "band_gap_eV": 2.8, "magnetic_order": "none"}, "notes_on_the_results": {"notes": ["With 2% less and more volume (steps of 0.02 in ln V), and the shape and atoms relaxed, the pressure changes by +1.27 and −1.16 GPa, which is a bulk modulus of 60.8 GPa. Each 1% of volume changes a by 0.30% and c by 0.40%.", "The r²SCAN gap changes by −34 meV when squeezed and by +33 meV when stretched, so dE/d ln V is 1.68 eV and dE/dP is −27.7 meV per GPa.", "The gap stays direct, so the least direct gap has nearly the same slope."]}, "run_times": {"this_property": ["r²SCAN relaxation in a fixed cell, 5 runs (4 atoms, 500 k-points): from 8 s (1 step) to 11 s (3 steps) on 4 vCPUs (AMD EPYC), summing to 46 s.", "r²SCAN single point with band energies, 3 runs (4 atoms, 108 k-points, bands at 35 k-points): 6 to 8 s each on 4 vCPUs (AMD EPYC), summing to 20 s.", "Together these used 4.4 vCPU-minutes."]}}